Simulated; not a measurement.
{"formula": "SrAu4In5", "space_group": "C2/m", "property": "Mössbauer parameters", "of": {"nucleus": "197Au"}, "method": {"name": "r²SCAN", "program": "dft", "known_error": "Those of linear gold(I) were 11 to 38% too small, and those of square-planar gold(III) up to 1.9 mm/s off, most of all where the measured one is near zero."}, "notes": ["Spin–orbit coupling is left out, which can move the gradients at and beside Au and In. In our tests it moved some heavy elements' by next to nothing, and Bi's in Bi₂Se₃ by over half.", "The line was fitted to shifts from −1.47 to +2.45 mm/s, so one outside that range may be further off."], "structure": {"cell": {"a": 14.601, "b": 4.631, "c": 8.031, "beta": 112.36}, "sites": [["Sr", "2a", 0, 0, 0], ["Au", "4i", 0.2344, 0, 0.2453], ["Au", "4i", 0.4718, 0, 0.2953], ["In", "2c", 0, 0, 0.5], ["In", "4i", 0.3128, 0, 0.979], ["In", "4i", 0.3267, 0, 0.6125]], "relaxed_in": "r²SCAN", "starting_structure": "a calculated one from the Alexandria database"}, "values": {"sites": {"Au1": {"isomer_shift_mm_per_s": null, "quadrupole_splitting_mm_per_s": 2.36, "Vzz_1e21_V_per_m2": 22.1, "asymmetry": 0.23, "Vzz_axis": "at 68° to its shortest bond (to In)"}, "Au2": {"isomer_shift_mm_per_s": null, "quadrupole_splitting_mm_per_s": -1.9, "Vzz_1e21_V_per_m2": -17.7, "asymmetry": 0.26, "Vzz_axis": "towards a neighbouring In"}}}, "ground_state": {"method": "r²SCAN", "program": "dft", "energy_above_hull_meV_per_atom": 88, "magnetic_order": "none"}, "notes_on_the_results": {"notes": ["The parameters are for atoms at rest. Velocities are for the γ ray of 77.3 keV. The splitting has the sign of eQVzz, for the ground level's tabulated quadrupole moment Q of +547 mb (Stone, IAEA, INDC(NDS)-0833, 2021). A site's number counts its element's sites in the structure's order.", "At Au1 the isomer shift comes out as +3.98 mm/s.", "At Au2 the isomer shift comes out as +3.98 mm/s.", "By Löwdin's projections in the DFT code, Au1's d orbitals hold 9.65 electrons, and dxy + dx²−y² − (dxz + dyz)/2 − dz² is −0.07, with z along the axis of Vzz; Au2's d orbitals hold 9.67 electrons, and dxy + dx²−y² − (dxz + dyz)/2 − dz² is +0.02, with z along the axis of Vzz. These counts move charge from anions to cations, so they compare only between sites with like neighbours, and to about 0.03 electron. A positive imbalance makes Vzz more positive, but uneven p orbitals, which aren't counted, often outweigh it.", "The isomer shift is against a source in Pt, from the density at the nucleus by a straight line that is fitted to the measured shifts of 12 sites. It misses those by nearly a fifth of their range, so the shift isn't given as a value."]}, "run_times": {"this_property": ["r²SCAN single point with electric field gradients (10 atoms, 1,600 k-points): 79 s on 16 vCPUs (Intel Xeon).", "r²SCAN single point with electric field gradients on a coarser k-mesh as a check (10 atoms, 784 k-points): 2.2 min on 4 vCPUs (Intel Xeon).", "r²SCAN single point (10 atoms, 432 k-points): 11 s on 16 vCPUs (AMD EPYC).", "Together these used 33 vCPU-minutes."]}}